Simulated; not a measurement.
{"formula": "GdMoO4F", "space_group": "P2_1/c", "property": "lattice thermal conductivity", "of": {"temperature_K": 600}, "method": {"name": "the phonons' Boltzmann equation with three-phonon, four-phonon and isotope scattering but none by spins, and wave-like tunnelling between branches, on forces from r²SCAN", "program": "The DFT code, phono3py 4.13 and FourPhonon 1.3, with our own scripts for the force constants", "known_error": "In our test of r²SCAN near 300 K on 7 crystals with such strongly damped phonons, it was typically a factor of 1.4 from the measured value, and mostly too low. None of those was a metal or a magnet, or held hydrogen."}, "notes": ["The crystal is taken as perfectly ordered, and any mixing of its elements on one kind of site, as in a solid solution, would usually lower the conductivity, and greatly if their masses differ widely.", "The conductivity is a mean over directions, for the perfect lattice as it is at 0 K, whether or not that survives to this temperature.", "The force constants were fitted to the forces in 70 randomly displaced supercells, with Born charges found by perturbation theory with PBEsol+U, on the crystal as relaxed in that, with a U of 4.38 eV on Mo.", "The forces are those of the antiferromagnetic state that was calculated, at 0 K. Heat that the spins carry is left out, and so is their scattering of phonons. That scattering would lower the lattice's part, above all where the spins are disordered. In our test at 300 K, MnF₂, MnO and MnTe, and NiO and Fe₂O₃ with a U, came out at 0.7 to 1.4 times their measured conductivities, but Cr₂O₃ at 3.4 times.", "The strongest bonds set the cubic forces' share, which says little of a loosely held atom.", "The carriers' medians are weighted by the heat that each mode carries, and that of the free path needn't be the product of the other two. These medians follow whichever modes still carry the heat, so more scattering can raise them.", "Branches are counted from the lowest at each wavevector.", "The phonons' mesh has 189 wavevectors, and a listed mode's share of the heat is that of all its equivalent wavevectors together. The modes nearest Γ also stand for the longer waves that the mesh misses, so their shares, and those of the lowest frequencies, depend on the mesh. The four-phonon rates are sampled at random, so the lifetime and share of a mode that is scattered mostly that way can be far off.", "Tunnelling between branches is in the conductivity, and is left out of the shares of the heat and of the medians.", "The heat capacity and the diffusivity too are the vibrations' alone.", "Wavevectors q are in the reciprocal axes of the conventional cell.", "The remaining notes are on the crystal's structure and ground state.", "In a wide-gap oxide of Ti, V, Nb, Ta, Mo or W, the gap in r²SCAN is typically 0 to 15% below the measured edge of absorption, by our tests.", "r²SCAN can choose the wrong magnetic order, or give one to a crystal that really has none."], "caution": "Some of these results are doubtful; see the notes after them.", "values": {"conductivity_W_per_m_K": 1.3, "conductivity_by_axis_W_per_m_K": {"a": 1.3, "b": 1.2, "c": 1.4}, "isotopically_pure_conductivity_W_per_m_K": 1.3, "conductivity_in_100_nm_grains_W_per_m_K": 1.2, "conductivity_by_axis_within_one_100_nm_grain_W_per_m_K": {"a": 1.1, "b": 1.1, "c": 1.3}, "frequency_below_which_heat_is_carried_in_100_nm_grains_cm-1": {"50%": 53, "90%": 788}, "percent_of_heat_by_the_lowest_three_branches_in_100_nm_grains": 50, "lattice_thermal_diffusivity_mm2_per_s": 0.49, "isochoric_heat_capacity_MJ_per_m3_K": 2.64, "heat_carriers": {"median_free_path_nm": 8.0, "median_speed_km_per_s": 2.4, "median_lifetime_ps": 3.1, "percent_of_heat_capacity_that_carries_half_the_heat": 0.52}, "frequency_below_which_heat_is_carried_cm-1": {"50%": 45, "90%": 766}, "percent_of_heat_by_frequency_cm-1": {"0 to 100": 72, "100 to 200": 8, "200 to 300": 2, "300 to 400": 2, "400 to 500": 1, "500 to 600": 0, "600 to 700": 0, "700 to 800": 7, "800 to 900": 5, "over 900": 3}, "percent_of_heat_by_branch": {"1": 19, "2": 23, "3": 13, "4": 6, "5": 8, "6": 1, "7 to 84": 30}, "modes_that_carry_the_most_heat": [{"branch": 3, "at": "q = (0, 0, 1/7)", "equivalent_wavevectors": 2, "frequency_cm-1": 39, "speed_km_per_s": 5.0, "lifetime_ps": 6.8, "percent_of_heat": 3.9}, {"branch": 1, "at": "q = (0, 1/3, 0)", "equivalent_wavevectors": 2, "frequency_cm-1": 20, "speed_km_per_s": 2.1, "lifetime_ps": 27, "percent_of_heat": 3.9}, {"branch": 3, "at": "q = (1/9, 0, 0)", "equivalent_wavevectors": 2, "frequency_cm-1": 36, "speed_km_per_s": 4.5, "lifetime_ps": 6.4, "percent_of_heat": 2.9}, {"branch": 1, "at": "q = (1/9, 0, −1/7)", "equivalent_wavevectors": 2, "frequency_cm-1": 21, "speed_km_per_s": 2.4, "lifetime_ps": 19, "percent_of_heat": 2.6}, {"branch": 2, "at": "q = (1/9, 0, −1/7)", "equivalent_wavevectors": 2, "frequency_cm-1": 23, "speed_km_per_s": 2.7, "lifetime_ps": 15, "percent_of_heat": 2.6}, {"branch": 3, "at": "q = (1/9, 0, −1/7)", "equivalent_wavevectors": 2, "frequency_cm-1": 43, "speed_km_per_s": 4.8, "lifetime_ps": 4.8, "percent_of_heat": 2.6}, {"branch": 5, "at": "q = (0, 1/3, 1/7)", "equivalent_wavevectors": 4, "frequency_cm-1": 53, "speed_km_per_s": 4.0, "lifetime_ps": 3.4, "percent_of_heat": 2.5}, {"branch": 2, "at": "q = (0, 1/3, 0)", "equivalent_wavevectors": 2, "frequency_cm-1": 23, "speed_km_per_s": 2.5, "lifetime_ps": 12, "percent_of_heat": 2.4}], "heat_capacity_weighted_anharmonic_linewidth_percent_of_frequency": 7.9, "that_linewidth_without_four_phonon_scattering_percent": 4.7, "cubic_forces_at_classical_thermal_displacements_percent_of_harmonic": 20, "four_phonon_percent_of_heat_carrying_phonons_scattering": 32, "tunnelling_percent_of_conductivity": 39}, "structure": {"cell": {"a": 5.257, "b": 12.41, "c": 6.74, "beta": 112.95}, "sites": [["Gd", "4e", 0.1385, 0.0527, 0.2993], ["Mo", "4e", 0.4223, 0.1428, 0.8701], ["O", "4e", 0.1953, 0.0661, 0.9606], ["O", "4e", 0.2665, 0.6535, 0.4106], ["O", "4e", 0.308, 0.2257, 0.2927], ["O", "4e", 0.4939, 0.0695, 0.6658], ["F", "4e", 0.0459, 0.5991, 0.9616]], "relaxed_in": "r²SCAN", "starting_structure": "a calculated one from the Materials Project"}, "ground_state": {"method": "r²SCAN", "program": "dft", "energy_above_hull_meV_per_atom": 0, "magnetic_order": "antiferromagnetic", "kind_of_order_is_decided_in_this_method": false}, "notes_on_the_results": {"notes": ["The conductivity would be 39% higher without four-phonon scattering, and unchanged in the relaxation-time approximation.", "Our own correction for the longest sound waves, which phono3py's mesh samples poorly, gives 11% of the conductivity.", "The grains' walls are taken to scatter every phonon. The conductivity in grains includes 0.50 W/(m K) of tunnelling, which was calculated again with the walls' scattering added to the modes' widths. The values by axis within one grain include tunnelling.", "Tunnelling isn't calculated again for the mean values without four-phonon scattering and with one isotope of each element, but is held at 0.50 W/(m K).", "By the fitted force constants, the lowest optical mode at Γ is 45 cm⁻¹, moving the atoms mostly along c, with 52% of its kinetic energy on Gd, 27% on Mo and 15% on O; and the lowest mode of the waves that double the cell, at q = (0, 1/2, 0), is 29 cm⁻¹, moving the atoms mostly along c, with 48% of its kinetic energy on Gd, 28% on Mo and 18% on O. Under 40 cm⁻¹ the fit can be off by tens of cm⁻¹, and can hide a weak instability. A mode can be low because its atoms are heavy, so these shares needn't show which atom is held most loosely.", "At 600 K its phonons are strongly damped. Heat then also shifts their frequencies, which is left out, and can change the value by a third or more.", "A separate calculation of its harmonic spectrum, by frozen waves, found no imaginary mode at its own wavevectors.", "The remaining notes are on the crystal's structure and ground state.", "The magnetic order is undecided, since the lowest states are too close to rank with confidence."]}, "run_times": {"this_property": ["Drawing of randomly displaced supercells: 3 s on 4 vCPUs (AMD EPYC).", "r²SCAN single point, 74 runs (spin-polarised): from 19 s (84 atoms, 2 k-points) to 2.1 min (140 atoms, 6 k-points) on 16 vCPUs, summing to 53 min.", "PBEsol+U single point (28 atoms, 24 k-points, spin-polarised): 33 s on 4 vCPUs (AMD EPYC).", "PBEsol+U single point (28 atoms, 96 k-points, spin-polarised): 36 s on 16 vCPUs (AMD EPYC).", "PBEsol+U relaxation (28 atoms, 24 k-points, spin-polarised, 6 steps): 29 s on 16 vCPUs (AMD EPYC).", "PBEsol+U single point with band energies, 2 runs (28 atoms, 96 k-points, spin-polarised): 49 s (bands at 21 k-points) and 75 s (bands at 76 k-points) on 16 vCPUs (AMD EPYC).", "PBEsol+U DFPT permittivity and Born charges with their ground state (28 atoms, 24 k-points, further k-points of its own for the field's response, spin-polarised): 73 s on 16 vCPUs (AMD EPYC).", "phono3py and FourPhonon, phonon Boltzmann transport with three-phonon scattering and randomly sampled four-phonon processes, after a fit of force constants to given forces (28 atoms, 189 three-phonon q-points): 9.8 min on 16 vCPUs (AMD EPYC).", "Together these used 18 vCPU-hours."]}}